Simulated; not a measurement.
{"formula": "SbTe2", "space_group": "Cmce", "property": "electric field gradients and quadrupole couplings", "method": {"name": "r²SCAN+rVV10", "program": "dft", "known_error": "In our tests on 74 crystals, 83 quadrupole couplings of various elements lay typically 10% from the measured ones, and within 25% four times in five, though small ones can be far off."}, "notes": ["The gradients are for atoms at rest. Vzz is the tensor's principal value of largest size. A coupling is the size of eQVzz/h, for the isotope's tabulated quadrupole moment Q (Stone, IAEA, INDC(NDS)-0833, 2021).", "Spin–orbit coupling is left out, which can move the gradients at and beside Sb and Te. In our tests it moved some heavy elements' by next to nothing, and Bi's in Bi₂Se₃ by over half."], "caution": "Some of these results are doubtful; see the notes after them.", "structure": {"cell": {"a": 4.493, "b": 6.891, "c": 12.194}, "sites": [["Sb", "4a", 0, 0, 0], ["Te", "8f", 0, 0.1434, 0.3529]], "relaxed_in": "r²SCAN+rVV10", "starting_structure": "a calculated one from the Alexandria database"}, "values": {"sites": {"Sb": {"Vzz_1e21_V_per_m2": -7.69, "asymmetry": 0.84, "Vzz_axis": "at 53° to its shortest bond (to Te)", "isotope": "121Sb", "quadrupole_coupling_size_MHz": 101, "highest_NQR_line_MHz": 27.4}, "Te": {"Vzz_1e21_V_per_m2": -24.7, "asymmetry": 0.24}}}, "ground_state": {"method": "r²SCAN+rVV10", "program": "dft", "energy_above_hull_meV_per_atom": 68, "magnetic_order": "none"}, "notes_on_the_results": {"notes": ["By Löwdin's projections, Sb's p orbital along the axis of Vzz holds 1.00 electrons, and the two across it 0.93 each on average. These counts move charge from anions to cations, so they compare only between sites with like neighbours, and to about 0.03 electron. In our tests an imbalance of under 0.2 electron followed the gradient poorly.", "At Te, a coarser mesh of k-points may change the gradient by up to a quarter, or by 0.04 × 10²¹ V/m² where it is small.", "Where the asymmetry is near 1, Vzz's sign and axis say little."]}, "run_times": {"this_property": ["r²SCAN+rVV10 single point with electric field gradients, 2 runs (6 atoms): 12 s (1,056 k-points) and 23 s (2,160 k-points) on 16 vCPUs (AMD EPYC).", "r²SCAN+rVV10 single point (6 atoms, 484 k-points): 33 s on 4 vCPUs (AMD EPYC).", "Together these used 12 vCPU-minutes."]}}